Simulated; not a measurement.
{"series": "Ir(CH2CHCH)* → Ir* + CH2CHCH*, on the clean faces of conductors", "what_changes": "the face", "about": "These values are gathered from the members' own records, and the series may have further members that aren't given here. A pair of members is compared in the methods that have both. The methods disagree on it if two put it in opposite orders, each by more than any stated margin, and it's otherwise too close to tell if one is within that margin. Signs are counted likewise. A percentage is null where the mean size is within the margin. Agreement between methods doesn't show that they're right.", "quantities": [{"quantity": "the reaction's energy, in eV", "methods_and_checks": ["Plane-wave PAW DFT. rev-vdW-DF2 made the structures and vibrations, from starts that learned potentials proposed, and r²SCAN+rVV10, optB88-vdW and RPBE are single points on those structures. optB88-vdW is close kin to rev-vdW-DF2, so their agreement shows little, and RPBE has no dispersion, so it binds large fragments too weakly. A star marks what is adsorbed. Each fragment is alone in its cell on a clean face, where a film that grows is crowded and rough. Energies are electronic, with no zero-point energy unless they say so. Against 9 binding energies of H, O and small molecules on Ru, Rh and Ir, derived from measurements, the mean absolute error was 0.33 eV (29% of the mean size) in rev-vdW-DF2, 0.49 (43%) in r²SCAN+rVV10, 0.33 (29%) in optB88-vdW and 0.29 (25%) in RPBE. In rev-vdW-DF2, all of them were too strong. RPBE's error is mostly that of NH₃ and two alkanes, which it binds too weakly or not at all. In rev-vdW-DF2, 7 differences between them of over 0.2 eV (0.61 on average) were 25% off, and 100% had the right sign. So rev-vdW-DF2 missed our pass mark (0.2 eV and 25%, with differences under 50% off and 85% right in sign). Trends between faces are barely tested. No measured case had a halogen, a precursor or a large ligand, or was on Mo or a compound. In all 26 whole reactions that were checked against tabulated enthalpies (of metal halides, carbonyls and RuO₄), all four methods put the way from the gaseous precursor to the film too far uphill, by a mean 1.6 to 1.9 eV a molecule (47% to 57% of the mean size). Their spread doesn't show this error, and how it's shared among the steps is unknown."], "members": [{"member": "Ir(100)", "rev-vdW-DF2": -0.09, "r²SCAN+rVV10": -0.15, "optB88-vdW": -0.07, "RPBE": 0.08}, {"member": "Ir(111)", "rev-vdW-DF2": 0.17, "r²SCAN+rVV10": 0.16, "optB88-vdW": 0.22, "RPBE": 0.46}, {"member": "Ir(211)", "rev-vdW-DF2": 0.03, "r²SCAN+rVV10": 0.01, "optB88-vdW": 0.03, "RPBE": 0.09}, {"member": "IrAl(110)", "rev-vdW-DF2": 0.93, "r²SCAN+rVV10": 1.03, "optB88-vdW": 0.86, "RPBE": 1.03}, {"member": "IrSi(011)", "rev-vdW-DF2": 0.34, "r²SCAN+rVV10": 0.42, "optB88-vdW": 0.18, "RPBE": 0.28}], "agreement": {"margin": 0.05, "all methods but RPBE": {"on_each_member's_sign": {"agree": 4, "disagree": 0, "too_close_to_tell": 1}, "on_each_pair's_order": {"agree": 9, "disagree": 0, "too_close_to_tell": 1}}, "all methods": {"on_each_member's_sign": {"agree": 3, "disagree": 1, "too_close_to_tell": 1}, "on_each_pair's_order": {"agree": 8, "disagree": 1, "too_close_to_tell": 1}}, "r²SCAN+rVV10 against rev-vdW-DF2": {"on_each_member's_sign": {"agree": 4, "disagree": 0, "too_close_to_tell": 1}, "on_each_pair's_order": {"agree": 10, "disagree": 0}, "mean_difference": 0.018, "mean_absolute_difference_as_percent_of_the_mean_size": 17.3, "mean_absolute_difference_in_changes_between_members_as_percent_of_their_mean_size": 17.9}, "optB88-vdW against rev-vdW-DF2": {"on_each_member's_sign": {"agree": 4, "disagree": 0, "too_close_to_tell": 1}, "on_each_pair's_order": {"agree": 9, "disagree": 0, "too_close_to_tell": 1}, "mean_difference": -0.032, "mean_absolute_difference_as_percent_of_the_mean_size": 19.2, "mean_absolute_difference_in_changes_between_members_as_percent_of_their_mean_size": 21.7}, "RPBE against rev-vdW-DF2": {"on_each_member's_sign": {"agree": 3, "disagree": 1, "too_close_to_tell": 1}, "on_each_pair's_order": {"agree": 8, "disagree": 1, "too_close_to_tell": 1}, "mean_difference": 0.112, "mean_absolute_difference_as_percent_of_the_mean_size": 43.6, "mean_absolute_difference_in_changes_between_members_as_percent_of_their_mean_size": 34.5}}}, {"quantity": "the barrier, as the rise from the reactants to the highest of them, the top and the products, in eV", "methods_and_checks": ["Plane-wave PAW DFT. rev-vdW-DF2 made the structures and vibrations, from starts that learned potentials proposed, and r²SCAN+rVV10, optB88-vdW and RPBE are single points on those structures. optB88-vdW is close kin to rev-vdW-DF2, so their agreement shows little, and RPBE has no dispersion, so it binds large fragments too weakly. A star marks what is adsorbed. Each fragment is alone in its cell on a clean face, where a film that grows is crowded and rough. Energies are electronic, with no zero-point energy unless they say so. Against 15 barriers of small molecules on Ru, Rh, Ir and NiAl, derived from measurements (three are those of functionals that match molecular beams, one of them RPBE), the mean absolute error was 0.41 eV (46% of the mean size) in rev-vdW-DF2, 0.50 (55%) in r²SCAN+rVV10, 0.35 (39%) in optB88-vdW and 0.16 (18%) in RPBE. On average rev-vdW-DF2 put the 7 from the gas 0.56 eV (77%) too low, the 5 splittings on the surface 0.29 eV (31%) too low and the 3 recombinations 0.28 eV (22%) too high. In rev-vdW-DF2, 29 differences between them of over 0.2 eV (0.87 on average) were 58% off, and 86% had the right sign. So rev-vdW-DF2 missed our pass mark (0.2 eV and 25%, with differences under 50% off and 85% right in sign). RPBE met it. Trends between faces are barely tested. No measured case had a halogen, a precursor or a large ligand, or was on Mo or a silicide. In all 26 whole reactions that were checked against tabulated enthalpies (of metal halides, carbonyls and RuO₄), all four methods put the way from the gaseous precursor to the film too far uphill, by a mean 1.6 to 1.9 eV a molecule (47% to 57% of the mean size). Their spread doesn't show this error, and how it's shared among the steps is unknown."], "members": [{"member": "Ir(100)", "rev-vdW-DF2": 0.55, "r²SCAN+rVV10": 0.61, "optB88-vdW": 0.52, "RPBE": 0.69}, {"member": "Ir(111)", "note": "On a rigid slab the saddle has no imaginary mode, so its lowest one is left out of the rates.", "rev-vdW-DF2": 0.84, "r²SCAN+rVV10": 0.88, "optB88-vdW": 0.88, "RPBE": 1.17}, {"member": "Ir(211)", "rev-vdW-DF2": 0.76, "r²SCAN+rVV10": 0.81, "optB88-vdW": 0.74, "RPBE": 0.78}, {"member": "IrAl(110)", "rev-vdW-DF2": 1.24, "r²SCAN+rVV10": 1.31, "optB88-vdW": 1.24, "RPBE": 1.46}, {"member": "IrSi(011)", "note": "The top moves an atom of the slab by 0.8 Å, so it doesn't simply lie on the face as that was cut.", "rev-vdW-DF2": 1.2, "r²SCAN+rVV10": 1.4, "optB88-vdW": 1.0, "RPBE": 1.12}], "agreement": {"margin": 0.05, "all methods but RPBE": {"on_each_member's_sign": {"agree": 5, "disagree": 0}, "on_each_pair's_order": {"agree": 9, "disagree": 1}}, "all methods": {"on_each_member's_sign": {"agree": 5, "disagree": 0}, "on_each_pair's_order": {"agree": 8, "disagree": 1, "too_close_to_tell": 1}}, "r²SCAN+rVV10 against rev-vdW-DF2": {"on_each_member's_sign": {"agree": 5, "disagree": 0}, "on_each_pair's_order": {"agree": 9, "disagree": 0, "too_close_to_tell": 1}, "mean_difference": 0.084, "mean_absolute_difference_as_percent_of_the_mean_size": 9.2, "mean_absolute_difference_in_changes_between_members_as_percent_of_their_mean_size": 18.7}, "optB88-vdW against rev-vdW-DF2": {"on_each_member's_sign": {"agree": 5, "disagree": 0}, "on_each_pair's_order": {"agree": 9, "disagree": 0, "too_close_to_tell": 1}, "mean_difference": -0.042, "mean_absolute_difference_as_percent_of_the_mean_size": 6.3, "mean_absolute_difference_in_changes_between_members_as_percent_of_their_mean_size": 28.0}, "RPBE against rev-vdW-DF2": {"on_each_member's_sign": {"agree": 5, "disagree": 0}, "on_each_pair's_order": {"agree": 8, "disagree": 0, "too_close_to_tell": 2}, "mean_difference": 0.126, "mean_absolute_difference_as_percent_of_the_mean_size": 17.2, "mean_absolute_difference_in_changes_between_members_as_percent_of_their_mean_size": 56.0}}}]}